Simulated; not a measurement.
{"formula": "SrHfCl6", "space_group": "R-3", "property": "spin–orbit splittings at the band edges", "method": {"name": "r²SCAN with spin–orbit coupling", "program": "dft", "known_error": "In our tests on 11 semiconductors with no atom heavier than tellurium, r²SCAN's split-off energies were typically 5% under the measured ones (in Carrier and Wei, arXiv:cond-mat/0403409), while its gaps are usually too narrow, and its spin splittings have had only one test against measurement (Sakano et al., arXiv:1205.3005)."}, "notes": ["The bands, and so the gap, were made self-consistent with spin–orbit coupling, with no atom moved.", "The crystal has an inversion, which with time reversal keeps every level twofold, so no band's spins are split.", "Coordinates of k are in the reciprocal axes of the conventional cell.", "The remaining notes are on the crystal's structure and ground state.", "The gap of a halide in r²SCAN+rVV10 is typically 25 to 35% too narrow, by our tests."], "caution": "The crystal's structure or ground state is in some doubt; see the notes after the results.", "structure": {"cell": {"a": 6.49, "c": 18.228}, "sites": [["Sr", "3a", 0, 0, 0], ["Hf", "3b", 0, 0, 0.5], ["Cl", "18f", 0.0313, 0.3242, 0.423]], "relaxed_in": "r²SCAN+rVV10", "starting_structure": "a calculated one, made by putting other elements into a structure from the Materials Project or the Crystallography Open Database and relaxing it with the learned potential PET-OMat"}, "values": {"r²SCAN_gap_without_the_coupling_eV": 4.57, "r²SCAN_gap_with_the_coupling_eV": 4.5, "valence_top_at": "near k = (0.21, −0.17, 0.06)", "conduction_bottom_at": "zone-boundary point k = (0, 0.5, 1)", "valence_spin_splitting_meV": 0, "valence_spin_splitting_coefficient_α_eV_Å": 0, "conduction_spin_splitting_meV": 0, "conduction_spin_splitting_coefficient_α_eV_Å": 0}, "ground_state": {"method": "r²SCAN+rVV10", "program": "dft", "energy_above_hull_meV_per_atom": 12, "magnetic_order": "none"}, "notes_on_the_results": {"notes": ["Without the coupling, the conduction edge at the zone-boundary point k = (0, 0.5, 1) has three levels within 305 meV. With it, the second pair of levels there lies 164 meV higher than the first, and the third 456 meV higher. The closest fit to one threefold level has a split-off energy of 295 meV, with the reverse of the coupling's sign in p orbitals. That doesn't count as a value, since levels so far apart may be unrelated, and fit by chance.", "Without the coupling, the valence edge isn't a threefold level that lies clear of the other bands, so it gets no split-off energy.", "The remaining notes are on the crystal's structure and ground state.", "Another structure of this formula, one built by analogy with a form of SrPtCl₆, in space group C2/c, lies 12 meV per atom below the crystal."]}, "run_times": {"this_property": ["r²SCAN single point, 2 runs (8 atoms): 4 s (50 k-points) and 7 s (200 k-points) on 4 vCPUs.", "r²SCAN single point with band energies, 3 runs (8 atoms, 50 k-points): from 8 s (bands at 64 k-points) to 20 s (bands at 56 k-points) on 4 vCPUs (Intel Xeon), summing to 40 s.", "r²SCAN+SOC single point with band energies (8 atoms, 50 k-points, with a search for the band edges over many further k-points): 8 s on 16 vCPUs (Intel Xeon).", "Together these used 5.5 vCPU-minutes."]}}